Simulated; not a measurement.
{"formula": "LiBaBiS3", "space_group": "Pnma", "property": "relaxed structure and formation energy", "method": {"name": "r²SCAN", "program": "dft", "known_error": "On compounds other than oxides and halides in our tests, it missed measured formation enthalpies by 0.06 eV per atom and volumes by 1.6% on average. Its competing phases and elements may have used any of our builds. Put on one zero, their energies agreed within 0.13 meV per atom in nine of ten, but about one magnetic run in fifty ended in another state."}, "notes": ["A learned potential took the relaxation's first steps, and DFT finished it. No distortion of lower symmetry was looked for, except any that an order of spins or orbitals brings, so the crystal may be unstable against one.", "The values with spin–orbit coupling rest on a further run, with no atom moved. All the others leave it out. In our tests on four compounds of Pb, formation energies lay 0.12 eV per atom below measured enthalpies on average without the coupling, and 0.03 below with it.", "The hull is built from a list of measured and predicted phases of these elements, in the same method. Most of those were relaxed by a learned potential and then loosely by DFT, which in a few left the potential's cell as it was.", "Without spin–orbit coupling, which lowers free atoms of Tl, Pb, Bi and Po, the cohesive energy is too high.", "A label such as S1 counts that element's sites, in the structure's order.", "The formation energy is relative to bcc Li, bcc Ba, rhombohedral Bi and orthorhombic S₈.", "Our list of phases has no other structure of this formula, so none was compared.", "Without spin–orbit coupling, the gap in r²SCAN of a compound of Pb, Bi or Po can be far wider than the real one, as it is in PbTe and Bi₂Te₃.", "With spin–orbit coupling a gap in r²SCAN is usually too narrow, so it needn't be nearer the real one than the gap without."], "structure": {"cell": {"a": 10.474, "b": 4.16, "c": 13.619}, "sites": [["Li", "4c", 0.2456, 0.25, 0.2208], ["Ba", "4c", 0.2557, 0.25, 0.4959], ["Bi", "4c", 0.0045, 0.25, 0.7483], ["S", "4c", 0.0584, 0.25, 0.1159], ["S", "4c", 0.2528, 0.25, 0.8196], ["S", "4c", 0.4318, 0.25, 0.1145]], "relaxed_in": "r²SCAN", "before_relaxation": {"source": "a guess, made by putting other elements into another crystal's structure, and relaxing or resizing it with learned potentials", "space_group": "Pnma", "cell": {"a": 10.452, "b": 4.169, "c": 13.658}, "sites": [["Li", "4c", 0.2466, 0.25, 0.2188], ["Ba", "4c", 0.2538, 0.25, 0.4941], ["Bi", "4c", 0.0034, 0.25, 0.7483], ["S", "4c", 0.0574, 0.25, 0.1152], ["S", "4c", 0.2528, 0.25, 0.8182], ["S", "4c", 0.4348, 0.25, 0.1137]]}}, "values": {"formation_energy_eV_per_atom": -1.407, "energy_above_hull_meV_per_atom": 0, "cohesive_energy_eV_per_atom": 3.87, "band_gap_eV": 1.85, "gap_is_direct": false, "least_direct_gap_eV": 2.04, "density_g_per_cm3": 5.03, "volume_Å3_per_atom": 24.72, "magnetic_order": "none", "formation_energy_with_spin_orbit_eV_per_atom": -1.346, "band_gap_with_spin_orbit_eV": 1.03, "least_direct_gap_with_spin_orbit_eV": 1.35, "dimensions_of_bonding": 3, "is_polar": false, "nearest_neighbours_Å": {"Li–S": 2.43, "Bi–S": 2.78, "Ba–S": 3.18}, "neighbours": {"Li": "4 S (2 at 2.43 and 2 at 2.48 Å) [LiS₄ tetrahedron, angles 107 to 114°]", "Ba": "8 S at 3.18 to 3.71 Å and 3 Li (2 at 3.70 and 1 at 3.75 Å) [1 more S at 4.41 Å]", "Bi": "6 S at 2.78 to 2.86 Å [BiS₆ octahedron, angles 86 to 94°]", "S1": "1 Li at 2.43 Å, 2 Bi at 2.86 Å and 3 Ba (2 at 3.29 and 1 at 3.52 Å)", "S2": "2 Li at 2.48 Å (114° apart), 2 Bi at 2.78 and 2.79 Å and 2 Ba at 3.18 Å", "S3": "1 Li at 2.43 Å, 2 Bi at 2.84 Å and 3 Ba (2 at 3.29 and 1 at 3.71 Å)"}, "shortest_distances_of_other_pairs_Å": {"Li–Bi": 3.36}, "lowest_mixture_of_other_formulas": [{"formula": "BaBi2S4", "space_group": "P-6", "share_of_atoms": 0.583, "formation_energy_eV_per_atom": -1.057, "structure_is_from": "the Materials Project"}, {"formula": "Li2S", "space_group": "Fm-3m", "share_of_atoms": 0.25, "formation_energy_eV_per_atom": -1.511, "structure_is_from": "the Materials Project"}, {"formula": "BaS", "space_group": "Fm-3m", "share_of_atoms": 0.167, "formation_energy_eV_per_atom": -2.428, "structure_is_from": "the Materials Project"}], "energy_above_that_mixture_meV_per_atom": -8}, "notes_on_the_results": {"notes": ["Through its 4 S, Li shares edges with 3 Ba and 4 Bi, and corners with 2 Li (Li–S–Li 114°) and 4 Ba. Through its 8 S, Ba shares faces with 2 Ba, edges with 3 Li, 4 Ba and 6 Bi, and corners with 4 Li and 4 Bi. Through its 6 S, Bi shares edges with 4 Li, 6 Ba and 2 Bi, and corners with 4 Ba and 2 Bi (Bi–S–Bi 140°).", "The relaxed crystal is itself among the listed phases, one built by analogy with a form of LiBaYS₃.", "No moments survive from a start with parallel spins.", "The band gap is indirect, from a point near k = (0, 0.27, 0) to Γ. The least direct gap lies at a point near k = (0, 0.3, 0). Here k is in the reciprocal axes of the conventional cell."]}, "run_times": {"relaxation_and_ground_state": ["The learned potential PET-MAD, first guess at the structure, which DFT may not use (24 atoms): 16 s on 4 vCPUs (AMD EPYC).", "r²SCAN single point, 2 runs (24 atoms): 13 s (12 k-points) and 31 s (20 k-points, spin-polarised) on 4 vCPUs.", "r²SCAN relaxation, 2 runs (24 atoms): 10 s (72 k-points, 2 steps) and 18 s (20 k-points, 10 steps) on 16 vCPUs (AMD EPYC).", "r²SCAN single point with band energies, 3 runs (24 atoms, 20 k-points): from 11 s (bands at 37 k-points) to 15 s (bands at 21 k-points) on 16 vCPUs, summing to 37 s.", "r²SCAN+SOC single point with band energies, 2 runs (24 atoms, 12 k-points): 19 s (bands at 12 k-points) and 33 s (with a search for the band edges over many further k-points) on 16 vCPUs (AMD EPYC).", "Together these used 35 vCPU-minutes."]}}